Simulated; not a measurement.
{"material": "α-FeSi₂ on InAlAs₂(110)", "family": "semiconductors under one contact", "design": {"semiconductor": "InAlAs2", "face": "(110)", "contact": "alpha-FeSi2"}, "name": "α-FeSi₂ on InAlAs₂(110)", "semiconductor": "InAlAs2", "semiconductor_face": "(110)", "contact": "alpha-FeSi2", "contact_structure": "tetragonal", "contact_space_group": "P4/mmm", "spin": "none, so any magnetic order is left out", "terminating_element": null, "segregated_element": null, "method": "Periodic cells of alternating semiconductor and contact, each with two interfaces and its own orientation of the contact, which takes the strain. The learned potential PET-MAD chose each cell's endings and arrangement. Our DFT code then relaxed all but the semiconductor's middle in r²SCAN (PAW, 480 eV). A barrier joins r²SCAN's Fermi level to the bulk's HSE06 band edges through the electrostatic potential in that middle, with spin–orbit coupling in the valence edge. It and the interface energy are means of the cell's two interfaces. The interface energy is against the bulk semiconductor and the strained contact, whose strain energy is the learned potential's, at the chemical potentials given, which are in the middle of any range that is left free, and against the pure element for any added atoms. That with no reservoir has each cell at the potentials that favour it least, of those that the two crystals allow with the difference between the two mixed elements held as given. A relaxation has settled once its forces are under 0.12 eV/Å and the next step promises under 0.03 eV, or once they are under 0.35 eV/Å and two steps have gained under 0.03 eV.", "check_against_measurements": {"summary": "The calculated electron barriers were compared with 84 published values, for cleanly laid metals and a few silicides on 16 semiconductors, and their difference between two semiconductors under one contact was 0.42 eV off (root mean square), or 0.38 eV without two partly finished cases. Diamond, SiC, GaN and ZnO were then set aside, as their barriers had been 0.6 to 1.2 eV off in separate checks of changing the contact, and on the other eleven it was 0.30 eV off, against 0.58 eV for predicting none, with barriers that were 0.16 eV too low on average, and nearly 0.4 eV on ZnS, ZnTe and CdTe. The difference between two contacts on one III–V crystal was worse than predicting none, and so was that between two nitrides or other such compounds on Si or Ge. On Ge, counting a later comparison, six of the seven contacts that were calculated under 0.35 eV measure 0.49 to 0.60. The ordered alloys, InAs, GaSb, AlSb, AlP, BP, BAs, BeTe, CdSe, the polar faces of CdS, compound contacts on any of these but Si and Ge, hole barriers, interface energies and the effect of changing the face are unchecked.", "properties": {"electron barrier": {"bar": "missed, with an error in a change of 0.42 eV, against a bar of 0.40 and 1.50 for predicting no change, once two partly finished cases are counted", "least_change_taken_as_resolved": "0.45 eV"}}, "failed": {"a barrier's change between two contacts on one III–V crystal": "an error in a change of 0.22 eV, against a bar of 0.40 and 0.17 for predicting no change", "a barrier's change between two nitrides or other such compounds on Si or Ge": "an error in a change of 0.36 eV, against a bar of 0.40 and 0.26 for predicting no change"}}, "notes": ["arsenic's chemical potential is against its layers as r²SCAN relaxed them, which lie much further apart than in grey arsenic", "every interface is clean and at 0 K; the search lets the outer 3 to 4 Å of each crystal mix, which for a reactive metal can take up most or all of the contact, as that may be only 11 Å thick", "the search is short and can miss the lowest arrangement, and the barriers have no image lowering or band bending", "the k-mesh is shifted to leave out the zone's centre, so states at a band's very edge aren't sampled; a negative barrier means that the Fermi level lies in the band, and its size is rough", "VASP supplied the band edges' small steps from the k-mesh to the true extrema, and the spin–orbit shift", "the two mixed elements' chemical potentials differ as the energies of formation of InAs and AlAs do, or as nearly as the contact allows", "InAlAs₂ is an ordered crystal, which stands for the alloy with equal parts"], "caution": "Some of these results are doubtful; see the notes after them.", "electron_barrier_eV": 0.53, "hole_barrier_eV": 0.83, "hse06_band_gap_eV": 1.36, "interface_energy_J_per_m2": 1.69, "interface_energy_with_no_reservoir_J_per_m2": 2.02, "values_are": "means over the cells", "cells_without_a_result": 0, "barrier_standard_error_eV": 0.1, "barrier_standard_error_is": "from the 0.14 eV by which such a contact's cells usually scatter", "chemical_potentials_against_the_elements_eV": {"In": -0.37, "Al": -0.85, "As": -0.37, "Fe": -0.32, "Si": -0.16}, "cells": [{"contact_face": "(001)", "contact_strains_percent": [3.9, -1.7], "area_angstrom2": 73.6, "formula": "Al18As37Fe40In16Si60", "electron_barrier_eV": 0.44, "hole_barrier_eV": 0.92, "interface_energy_J_per_m2": 1.94, "k_mesh": [4, 2, 1], "largest_force_eV_per_angstrom": 0.057, "relaxation_settled": true, "thickest_mixed_layer_angstrom": 0.0, "contact_atoms": 100, "contact_atoms_over_3.6_angstrom_from_the_semiconductors": 64, "structure_from_the_learned_potential": {"lattice_angstrom": [[0.0, 5.901, 0.0], [-12.467, 0.0, 0.0], [0.83, 0.67, 39.904]], "species": ["Si", "Si", "Si", "Si", "Si", "Si", "Si", "Si", "Si", "Si", "Fe", "Fe", "Fe", "Fe", "Fe", "Fe", "Fe", "Fe", "Fe", "Fe", "As", "As", "As", "Al", "Al", "As", "Al", "In", "As", "As", "As", "In", "In", "In", "Al", "Al", "Al", "As", "As", "As", "As", "As", "As", "In", "In", "In", "Al", "As", "Al", "As", "Al", "As", "As", "As", "As", "In", "In", "In", "Al", "As", "Al", "As", "Al", "As", "As", "As", "As", "In", "In", "In", "Al", "As", "Al", "As", "Al", "As", "As", "As", "In", "In", "As", "In", "Al", "As", "Al", "Al", "As", "As", "As", "As", "As", "Fe", "Fe", "Fe", "Fe", "Fe", "Fe", "Fe", "Fe", "Fe", "Fe", "Si", "Si", "Si", "Si", "Si", "Si", "Si", "Si", "Si", "Si", "Si", "Si", "Si", "Si", "Si", "Si", "Si", "Si", "Si", "Si", "Fe", "Fe", "Fe", "Fe", "Fe", "Fe", "Fe", "Fe", "Fe", "Fe", "Si", "Si", "Si", "Si", "Si", "Si", "Si", "Si", "Si", "Si", "Si", "Si", "Si", "Si", "Si", "Si", "Si", "Si", "Si", "Si", "Fe", "Fe", "Fe", "Fe", "Fe", "Fe", "Fe", "Fe", "Fe", "Fe", "Si", "Si", "Si", "Si", "Si", "Si", "Si", "Si", "Si", "Si"], "cartesian_positions_angstrom": [[-2.455, 5.946, -14.748], [-12.348, 1.201, -14.707], [-9.911, 2.351, -14.669], [-3.708, 2.373, -14.686], [-6.168, 1.224, -14.668], [-1.146, 3.57, -14.669], [-11.124, 4.78, -14.65], [-4.925, 4.771, -14.656], [-8.647, 5.938, -14.593], [-7.405, 3.587, -14.548], [-3.042, 4.182, -13.525], [-1.757, 1.758, -13.522], [-0.562, 5.373, -13.47], [-9.333, 4.142, -13.4], [-11.735, 2.952, -13.414], [-6.752, 5.399, -13.356], [-5.516, 2.969, -13.373], [-4.29, 0.63, -13.354], [-8.047, 1.787, -13.308], [-10.538, 0.638, -13.203], [-2.386, 5.722, -11.944], [-0.027, 1.352, -11.879], [-9.776, 2.439, -11.835], [-4.974, 4.784, -11.793], [-11.455, 4.757, -11.786], [-6.222, 1.355, -11.788], [-8.602, 5.67, -11.744], [-3.369, 2.424, -11.614], [-12.35, 4.5, -9.395], [-8.288, 4.714, -9.384], [-4.294, 4.6, -9.318], [-6.318, 2.92, -9.31], [-2.073, 3.038, -9.274], [-10.252, 2.974, -9.195], [-12.45, 5.858, -7.325], [-4.198, 5.928, -7.264], [-8.292, 5.874, -7.245], [-2.069, 1.319, -7.297], [-10.362, 1.287, -7.252], [-6.273, 1.345, -7.244], [-8.311, 4.554, -5.194], [-4.156, 4.554, -5.194], [0.0, 4.554, -5.194], [-10.389, 2.951, -5.194], [-6.233, 2.951, -5.194], [-2.078, 2.951, -5.194], [-8.311, 0.0, -3.117], [-10.389, 1.348, -3.117], [-4.156, 0.0, -3.117], [-6.233, 1.348, -3.117], [0.0, 0.0, -3.117], [-2.078, 1.348, -3.117], [-8.311, 4.554, -1.039], [-4.156, 4.554, -1.039], [0.0, 4.554, -1.039], [-10.389, 2.951, -1.039], [-6.233, 2.951, -1.039], [-2.078, 2.951, -1.039], [-8.311, 0.0, 1.039], [-10.389, 1.348, 1.039], [-4.156, 0.0, 1.039], [-6.233, 1.348, 1.039], [0.0, 0.0, 1.039], [-2.078, 1.348, 1.039], [-8.311, 4.554, 3.117], [-4.156, 4.554, 3.117], [0.0, 4.554, 3.117], [-10.389, 2.951, 3.117], [-6.233, 2.951, 3.117], [-2.078, 2.951, 3.117], [-8.311, 0.0, 5.194], [-10.389, 1.348, 5.194], [-4.156, 0.0, 5.194], [-6.233, 1.348, 5.194], [0.0, 0.0, 5.194], [-2.078, 1.348, 5.194], [-8.243, 4.327, 6.923], [-4.13, 4.799, 7.344], [-2.192, 3.015, 7.233], [-6.008, 2.953, 7.272], [-12.461, 4.411, 7.375], [-10.347, 2.878, 7.322], [-8.231, 5.615, 8.912], [-6.52, 1.328, 9.393], [-4.086, 5.606, 9.794], [-0.227, 4.207, 9.875], [-1.42, 0.724, 9.884], [-2.908, 3.064, 9.95], [-10.422, 5.687, 10.017], [-9.349, 2.777, 9.999], [-6.465, 4.181, 10.027], [-8.487, 4.788, 11.287], [-7.239, 2.469, 11.376], [-2.21, 4.864, 11.383], [-5.944, 0.158, 11.402], [-1.009, 2.497, 11.443], [-10.908, 3.696, 11.472], [-3.388, 1.342, 11.46], [-4.67, 3.705, 11.463], [-12.206, 6.042, 11.51], [-9.732, 1.289, 11.664], [-5.296, 1.918, 12.675], [-7.831, 0.659, 12.689], [-4.08, 5.471, 12.702], [-0.361, 4.27, 12.727], [-6.589, 4.26, 12.71], [-11.61, 1.937, 12.741], [-1.608, 0.724, 12.759], [-2.797, 3.114, 12.768], [-9.023, 3.119, 12.785], [-10.335, 5.378, 12.815], [-9.054, 3.088, 15.103], [-7.81, 0.702, 15.052], [-6.579, 4.255, 15.068], [-11.578, 1.904, 15.08], [-10.317, 5.42, 15.12], [-2.832, 3.082, 15.093], [-1.596, 0.712, 15.092], [-0.352, 4.255, 15.085], [-5.33, 1.895, 15.04], [-4.082, 5.439, 15.059], [-9.684, 1.305, 16.448], [-8.434, 4.849, 16.481], [-7.19, 2.486, 16.452], [-12.191, 6.026, 16.468], [-10.939, 3.663, 16.484], [-3.465, 1.305, 16.455], [-2.217, 4.848, 16.473], [-0.969, 2.487, 16.471], [-5.95, 6.028, 16.442], [-4.708, 3.666, 16.444], [-9.06, 3.074, 17.829], [-7.813, 0.724, 17.826], [-6.569, 4.26, 17.825], [-11.56, 1.892, 17.827], [-10.309, 5.443, 17.83], [-2.846, 3.076, 17.824], [-1.596, 0.719, 17.827], [-0.345, 4.258, 17.831], [-5.332, 1.897, 17.817], [-4.093, 5.437, 17.819], [-9.054, 3.074, 20.157], [-7.812, 0.708, 20.159], [-6.576, 4.247, 20.161], [-11.554, 1.89, 20.149], [-10.301, 5.43, 20.154], [-2.845, 3.067, 20.147], [-1.59, 0.704, 20.148], [-0.339, 4.25, 20.152], [-5.34, 1.883, 20.15], [-4.095, 5.42, 20.148], [-9.679, 1.3, 21.508], [-8.435, 4.842, 21.541], [-7.197, 2.48, 21.535], [-12.174, 6.019, 21.509], [-10.926, 3.662, 21.512], [-3.47, 1.294, 21.494], [-2.218, 4.834, 21.509], [-0.963, 2.48, 21.503], [-5.957, 6.016, 21.533], [-4.716, 3.656, 21.52], [-9.063, 3.061, 22.899], [-7.822, 0.714, 22.935], [-6.576, 4.252, 22.958], [-11.544, 1.89, 22.872], [-10.3, 5.439, 22.905], [-2.851, 3.062, 22.886], [-1.597, 0.71, 22.852], [-0.331, 4.25, 22.894], [-5.335, 1.892, 22.898], [-4.094, 5.435, 22.9]]}, "structure_relaxed_in_r2scan": {"lattice_angstrom": [[0.0, 5.901, 0.0], [-12.467, 0.0, 0.0], [0.825, 0.676, 39.978]], "species": ["Si", "Si", "Si", "Si", "Si", "Si", "Si", "Si", "Si", "Si", "Fe", "Fe", "Fe", "Fe", "Fe", "Fe", "Fe", "Fe", "Fe", "Fe", "As", "As", "As", "Al", "Al", "As", "Al", "In", "As", "As", "As", "In", "In", "In", "Al", "Al", "Al", "As", "As", "As", "As", "As", "As", "In", "In", "In", "Al", "As", "Al", "As", "Al", "As", "As", "As", "As", "In", "In", "In", "Al", "As", "Al", "As", "Al", "As", "As", "As", "As", "In", "In", "In", "Al", "As", "Al", "As", "Al", "As", "As", "As", "In", "In", "As", "In", "Al", "As", "Al", "Al", "As", "As", "As", "As", "As", "Fe", "Fe", "Fe", "Fe", "Fe", "Fe", "Fe", "Fe", "Fe", "Fe", "Si", "Si", "Si", "Si", "Si", "Si", "Si", "Si", "Si", "Si", "Si", "Si", "Si", "Si", "Si", "Si", "Si", "Si", "Si", "Si", "Fe", "Fe", "Fe", "Fe", "Fe", "Fe", "Fe", "Fe", "Fe", "Fe", "Si", "Si", "Si", "Si", "Si", "Si", "Si", "Si", "Si", "Si", "Si", "Si", "Si", "Si", "Si", "Si", "Si", "Si", "Si", "Si", "Fe", "Fe", "Fe", "Fe", "Fe", "Fe", "Fe", "Fe", "Fe", "Fe", "Si", "Si", "Si", "Si", "Si", "Si", "Si", "Si", "Si", "Si"], "cartesian_positions_angstrom": [[-2.44, 5.942, -14.734], [-12.342, 1.203, -14.716], [-9.91, 2.348, -14.684], [-3.706, 2.369, -14.693], [-6.169, 1.228, -14.671], [-1.13, 3.598, -14.665], [-11.131, 4.775, -14.643], [-4.91, 4.775, -14.643], [-8.638, 5.931, -14.592], [-7.388, 3.602, -14.551], [-3.038, 4.168, -13.496], [-1.752, 1.785, -13.53], [-0.558, 5.398, -13.453], [-9.327, 4.138, -13.41], [-11.726, 2.95, -13.41], [-6.744, 5.41, -13.339], [-5.497, 2.969, -13.372], [-4.28, 0.634, -13.358], [-8.044, 1.791, -13.324], [-10.537, 0.645, -13.212], [-2.39, 5.722, -11.926], [-0.02, 1.386, -11.849], [-9.775, 2.437, -11.837], [-4.975, 4.798, -11.787], [-11.442, 4.753, -11.792], [-6.22, 1.381, -11.784], [-8.612, 5.676, -11.756], [-3.348, 2.412, -11.604], [-12.382, 4.517, -9.406], [-8.292, 4.693, -9.408], [-4.291, 4.607, -9.318], [-6.312, 2.891, -9.351], [-2.077, 3.013, -9.267], [-10.285, 2.966, -9.202], [-12.45, 5.861, -7.325], [-4.216, 5.936, -7.266], [-8.292, 5.874, -7.259], [-2.075, 1.316, -7.278], [-10.365, 1.288, -7.244], [-6.282, 1.36, -7.242], [-8.311, 4.554, -5.194], [-4.156, 4.554, -5.194], [0.0, 4.554, -5.194], [-10.389, 2.951, -5.194], [-6.233, 2.951, -5.194], [-2.078, 2.951, -5.194], [-8.311, 0.0, -3.117], [-10.389, 1.348, -3.117], [-4.156, 0.0, -3.117], [-6.233, 1.348, -3.117], [0.0, 0.0, -3.117], [-2.078, 1.348, -3.117], [-8.311, 4.554, -1.039], [-4.156, 4.554, -1.039], [0.0, 4.554, -1.039], [-10.389, 2.951, -1.039], [-6.233, 2.951, -1.039], [-2.078, 2.951, -1.039], [-8.311, 0.0, 1.039], [-10.389, 1.348, 1.039], [-4.156, 0.0, 1.039], [-6.233, 1.348, 1.039], [0.0, 0.0, 1.039], [-2.078, 1.348, 1.039], [-8.311, 4.554, 3.117], [-4.156, 4.554, 3.117], [0.0, 4.554, 3.117], [-10.389, 2.951, 3.117], [-6.233, 2.951, 3.117], [-2.078, 2.951, 3.117], [-8.311, 0.0, 5.194], [-10.389, 1.348, 5.194], [-4.156, 0.0, 5.194], [-6.233, 1.348, 5.194], [0.0, 0.0, 5.194], [-2.078, 1.348, 5.194], [-8.277, 4.303, 6.9], [-4.129, 4.795, 7.333], [-2.188, 2.998, 7.248], [-6.026, 2.98, 7.249], [-12.459, 4.417, 7.365], [-10.367, 2.831, 7.355], [-8.222, 5.63, 8.872], [-6.487, 1.33, 9.346], [-4.105, 5.635, 9.787], [-0.217, 4.183, 9.874], [-1.408, 0.706, 9.882], [-2.916, 3.052, 9.923], [-10.411, 5.739, 9.979], [-9.346, 2.755, 9.977], [-6.467, 4.202, 10.012], [-8.487, 4.793, 11.262], [-7.24, 2.475, 11.35], [-2.203, 4.852, 11.364], [-5.953, 0.144, 11.413], [-1.023, 2.487, 11.429], [-10.891, 3.704, 11.448], [-3.377, 1.337, 11.468], [-4.662, 3.704, 11.449], [-12.196, 6.023, 11.511], [-9.736, 1.282, 11.653], [-5.31, 1.912, 12.673], [-7.826, 0.67, 12.685], [-4.088, 5.468, 12.686], [-0.348, 4.254, 12.707], [-6.587, 4.251, 12.695], [-11.609, 1.945, 12.72], [-1.596, 0.716, 12.75], [-2.793, 3.102, 12.765], [-9.018, 3.109, 12.764], [-10.319, 5.373, 12.809], [-9.055, 3.082, 15.099], [-7.816, 0.705, 15.06], [-6.578, 4.258, 15.067], [-11.572, 1.908, 15.079], [-10.316, 5.424, 15.119], [-2.826, 3.088, 15.097], [-1.592, 0.713, 15.094], [-0.349, 4.257, 15.08], [-5.33, 1.901, 15.049], [-4.085, 5.442, 15.062], [-9.687, 1.303, 16.462], [-8.44, 4.847, 16.493], [-7.189, 2.489, 16.464], [-12.19, 6.025, 16.474], [-10.936, 3.661, 16.49], [-3.461, 1.31, 16.464], [-2.218, 4.852, 16.489], [-0.969, 2.489, 16.478], [-5.951, 6.029, 16.453], [-4.703, 3.67, 16.463], [-9.063, 3.069, 17.848], [-7.815, 0.721, 17.843], [-6.569, 4.258, 17.843], [-11.559, 1.89, 17.845], [-10.313, 5.438, 17.849], [-2.843, 3.077, 17.844], [-1.591, 0.72, 17.846], [-0.343, 4.257, 17.847], [-5.329, 1.897, 17.837], [-4.088, 5.441, 17.839], [-9.059, 3.079, 20.186], [-7.816, 0.715, 20.188], [-6.578, 4.255, 20.19], [-11.556, 1.896, 20.181], [-10.306, 5.435, 20.184], [-2.843, 3.075, 20.181], [-1.588, 0.714, 20.181], [-0.34, 4.255, 20.182], [-5.337, 1.894, 20.183], [-4.093, 5.431, 20.181], [-9.681, 1.303, 21.544], [-8.438, 4.847, 21.572], [-7.198, 2.486, 21.57], [-12.178, 6.025, 21.548], [-10.93, 3.667, 21.551], [-3.468, 1.302, 21.537], [-2.217, 4.842, 21.546], [-0.967, 2.486, 21.55], [-5.955, 6.026, 21.565], [-4.716, 3.665, 21.562], [-9.065, 3.066, 22.946], [-7.822, 0.715, 22.985], [-6.575, 4.26, 23.005], [-11.546, 1.892, 22.923], [-10.3, 5.441, 22.96], [-2.849, 3.07, 22.935], [-1.593, 0.711, 22.914], [-0.332, 4.256, 22.947], [-5.338, 1.895, 22.952], [-4.089, 5.439, 22.959]]}}, {"contact_face": "(101)", "contact_strains_percent": [3.2, 2.4], "area_angstrom2": 49.0, "formula": "Al15As28Fe19In14Si33", "electron_barrier_eV": 0.62, "hole_barrier_eV": 0.74, "interface_energy_J_per_m2": 1.43, "k_mesh": [4, 4, 1], "largest_force_eV_per_angstrom": 0.094, "relaxation_settled": true, "thickest_mixed_layer_angstrom": 0.0, "contact_atoms": 52, "contact_atoms_over_3.6_angstrom_from_the_semiconductors": 33, "structure_from_the_learned_potential": {"lattice_angstrom": [[0.0, 5.901, 0.0], [-8.311, 0.0, 0.0], [0.423, -1.701, 42.823]], "species": ["Fe", "Fe", "Fe", "Si", "Si", "Si", "Si", "Si", "Si", "Fe", "Fe", "Fe", "Si", "Si", "Si", "In", "In", "As", "As", "Al", "As", "As", "Al", "As", "As", "In", "In", "Al", "Al", "As", "As", "As", "As", "In", "In", "Al", "As", "Al", "As", "As", "As", "In", "In", "Al", "As", "Al", "As", "As", "As", "In", "In", "Al", "As", "Al", "As", "As", "As", "In", "In", "Al", "Al", "As", "As", "As", "As", "In", "In", "Al", "Al", "As", "Al", "As", "Fe", "Fe", "Fe", "Si", "Si", "Si", "Fe", "Si", "Si", "Si", "Fe", "Fe", "Fe", "Si", "Si", "Si", "Si", "Si", "Si", "Fe", "Fe", "Fe", "Si", "Si", "Si", "Si", "Si", "Si", "Fe", "Fe", "Fe", "Si", "Si", "Si", "Si", "Si", "Si"], "cartesian_positions_angstrom": [[-8.314, 2.817, -18.46], [-2.778, 2.791, -18.409], [-5.538, 2.793, -18.409], [-6.891, 0.891, -17.897], [-1.422, 0.89, -17.897], [-4.156, 0.881, -17.799], [-6.938, 3.335, -16.538], [-1.378, 3.335, -16.539], [-4.159, 3.313, -16.468], [-8.314, 1.421, -16.263], [-2.723, 1.422, -16.094], [-5.593, 1.421, -16.094], [-7.019, 5.564, -15.496], [-1.296, 5.562, -15.5], [-4.154, 5.578, -15.355], [-6.098, 2.568, -13.769], [-2.232, 2.556, -13.767], [0.003, 4.557, -13.544], [-4.155, 4.419, -13.268], [0.006, 5.881, -11.445], [-6.237, 1.322, -11.45], [-2.064, 1.319, -11.446], [-4.152, 5.887, -11.328], [-8.307, 4.555, -9.356], [-4.152, 4.538, -9.285], [-6.239, 2.953, -9.383], [-2.068, 2.954, -9.382], [-8.31, 5.899, -7.274], [-4.155, 5.915, -7.248], [-6.237, 1.353, -7.286], [-2.072, 1.353, -7.286], [-4.156, 4.554, -5.194], [0.0, 4.554, -5.194], [-6.233, 2.951, -5.194], [-2.078, 2.951, -5.194], [-4.156, 0.0, -3.117], [-6.233, 1.348, -3.117], [0.0, 0.0, -3.117], [-2.078, 1.348, -3.117], [-4.156, 4.554, -1.039], [0.0, 4.554, -1.039], [-6.233, 2.951, -1.039], [-2.078, 2.951, -1.039], [-4.156, 0.0, 1.039], [-6.233, 1.348, 1.039], [0.0, 0.0, 1.039], [-2.078, 1.348, 1.039], [-4.156, 4.554, 3.117], [0.0, 4.554, 3.117], [-6.233, 2.951, 3.117], [-2.078, 2.951, 3.117], [-4.156, 0.0, 5.194], [-6.233, 1.348, 5.194], [0.0, 0.0, 5.194], [-2.078, 1.348, 5.194], [-8.288, 4.514, 7.229], [-4.173, 4.546, 7.255], [-2.091, 2.954, 7.285], [-6.216, 2.9, 7.316], [-8.315, 5.924, 9.221], [-4.157, 5.859, 9.323], [-2.093, 1.303, 9.351], [-6.23, 1.336, 9.477], [-0.1, 4.55, 11.218], [-4.018, 4.307, 11.247], [-6.301, 3.017, 11.564], [-1.886, 2.631, 11.62], [-0.821, 5.62, 13.262], [-3.82, 5.524, 13.306], [-6.609, 1.839, 14.071], [-1.1, 2.104, 14.283], [-3.688, 2.119, 14.4], [-2.402, 6.025, 15.155], [-7.926, 0.34, 15.178], [-5.108, 0.308, 15.191], [-6.55, 4.461, 15.513], [-0.892, 4.37, 15.585], [-3.795, 4.268, 15.678], [-7.77, 2.702, 16.08], [-0.993, 0.879, 16.878], [-3.731, 0.908, 16.92], [-6.516, 0.86, 16.957], [-2.37, 4.901, 17.501], [-5.1, 4.942, 17.506], [-7.901, 4.925, 17.497], [-0.957, 3.06, 17.942], [-6.489, 3.101, 17.945], [-3.723, 3.038, 17.96], [-6.52, 5.538, 19.258], [-0.964, 5.536, 19.246], [-3.729, 5.521, 19.273], [-7.892, 3.659, 19.804], [-2.355, 3.626, 19.792], [-5.11, 3.626, 19.783], [-6.511, 1.776, 20.269], [-0.956, 1.771, 20.274], [-3.729, 1.757, 20.301], [-6.5, 4.234, 21.592], [-0.97, 4.235, 21.591], [-3.734, 4.23, 21.598], [-7.89, 2.359, 22.074], [-2.354, 2.353, 22.092], [-5.114, 2.354, 22.089], [-6.493, 0.478, 22.62], [-0.97, 0.478, 22.621], [-3.732, 0.468, 22.643], [-6.497, 2.939, 23.92], [-0.974, 2.939, 23.92], [-3.735, 2.939, 23.955]]}, "structure_relaxed_in_r2scan": {"lattice_angstrom": [[0.0, 5.901, 0.0], [-8.311, 0.0, 0.0], [0.421, -1.713, 42.905]], "species": ["Fe", "Fe", "Fe", "Si", "Si", "Si", "Si", "Si", "Si", "Fe", "Fe", "Fe", "Si", "Si", "Si", "In", "In", "As", "As", "Al", "As", "As", "Al", "As", "As", "In", "In", "Al", "Al", "As", "As", "As", "As", "In", "In", "Al", "As", "Al", "As", "As", "As", "In", "In", "Al", "As", "Al", "As", "As", "As", "In", "In", "Al", "As", "Al", "As", "As", "As", "In", "In", "Al", "Al", "As", "As", "As", "As", "In", "In", "Al", "Al", "As", "Al", "As", "Fe", "Fe", "Fe", "Si", "Si", "Si", "Fe", "Si", "Si", "Si", "Fe", "Fe", "Fe", "Si", "Si", "Si", "Si", "Si", "Si", "Fe", "Fe", "Fe", "Si", "Si", "Si", "Si", "Si", "Si", "Fe", "Fe", "Fe", "Si", "Si", "Si", "Si", "Si", "Si"], "cartesian_positions_angstrom": [[-8.313, 2.799, -18.475], [-2.775, 2.78, -18.421], [-5.539, 2.778, -18.424], [-6.906, 0.9, -17.914], [-1.408, 0.9, -17.915], [-4.157, 0.88, -17.798], [-6.921, 3.32, -16.543], [-1.392, 3.32, -16.542], [-4.157, 3.302, -16.496], [-8.312, 1.42, -16.232], [-2.716, 1.427, -16.076], [-5.597, 1.428, -16.076], [-7.004, 5.552, -15.518], [-1.31, 5.552, -15.517], [-4.157, 5.562, -15.384], [-6.092, 2.574, -13.766], [-2.223, 2.574, -13.766], [-0.003, 4.565, -13.546], [-4.158, 4.432, -13.273], [0.0, 5.895, -11.435], [-6.241, 1.338, -11.438], [-2.069, 1.338, -11.437], [-4.155, 5.9, -11.331], [-8.31, 4.56, -9.351], [-4.155, 4.543, -9.289], [-6.241, 2.963, -9.377], [-2.068, 2.963, -9.376], [-8.311, 5.907, -7.272], [-4.155, 5.918, -7.25], [-6.236, 1.361, -7.286], [-2.073, 1.361, -7.286], [-4.156, 4.554, -5.194], [0.0, 4.554, -5.194], [-6.233, 2.951, -5.194], [-2.078, 2.951, -5.194], [-4.156, 0.0, -3.117], [-6.233, 1.348, -3.117], [0.0, 0.0, -3.117], [-2.078, 1.348, -3.117], [-4.156, 4.554, -1.039], [0.0, 4.554, -1.039], [-6.233, 2.951, -1.039], [-2.078, 2.951, -1.039], [-4.156, 0.0, 1.039], [-6.233, 1.348, 1.039], [0.0, 0.0, 1.039], [-2.078, 1.348, 1.039], [-4.156, 4.554, 3.117], [0.0, 4.554, 3.117], [-6.233, 2.951, 3.117], [-2.078, 2.951, 3.117], [-4.156, 0.0, 5.194], [-6.233, 1.348, 5.194], [0.0, 0.0, 5.194], [-2.078, 1.348, 5.194], [-8.287, 4.514, 7.221], [-4.172, 4.545, 7.24], [-2.087, 2.958, 7.292], [-6.214, 2.904, 7.323], [-8.313, 5.924, 9.221], [-4.153, 5.873, 9.307], [-2.085, 1.32, 9.35], [-6.229, 1.349, 9.471], [-0.066, 4.544, 11.214], [-4.011, 4.318, 11.206], [-6.273, 3.015, 11.584], [-1.868, 2.638, 11.64], [-0.817, 5.622, 13.238], [-3.829, 5.494, 13.28], [-6.601, 1.844, 14.076], [-1.111, 2.107, 14.294], [-3.702, 2.125, 14.343], [-2.396, 6.035, 15.123], [-7.919, 0.331, 15.164], [-5.119, 0.282, 15.167], [-6.552, 4.438, 15.494], [-0.909, 4.363, 15.571], [-3.782, 4.277, 15.646], [-7.78, 2.677, 16.108], [-0.992, 0.866, 16.85], [-3.735, 0.89, 16.884], [-6.5, 0.846, 16.917], [-2.355, 4.903, 17.49], [-5.099, 4.928, 17.508], [-7.893, 4.936, 17.488], [-0.947, 3.072, 17.936], [-6.501, 3.109, 17.948], [-3.721, 3.034, 17.929], [-6.518, 5.53, 19.257], [-0.96, 5.528, 19.246], [-3.727, 5.509, 19.272], [-7.892, 3.656, 19.811], [-2.36, 3.612, 19.797], [-5.114, 3.598, 19.786], [-6.517, 1.769, 20.298], [-0.956, 1.768, 20.294], [-3.73, 1.742, 20.327], [-6.501, 4.222, 21.613], [-0.97, 4.222, 21.612], [-3.734, 4.221, 21.617], [-7.892, 2.345, 22.119], [-2.353, 2.347, 22.145], [-5.119, 2.353, 22.144], [-6.501, 0.47, 22.668], [-0.969, 0.47, 22.668], [-3.735, 0.46, 22.694], [-6.504, 2.927, 23.99], [-0.968, 2.926, 23.99], [-3.735, 2.931, 24.019]]}}], "notes_on_the_results": {"notes": ["in cell 1 the two interfaces together are rich in the semiconductor's anions, as the search could choose among a face's endings and add atoms; a real contact with fewer to draw on could have another barrier", "the search could add or remove atoms at the chemical potentials given, as if from a reservoir, and the interface energy includes what that gained; had the two crystals been their only source, with pure elements left over or the alloy's proportions shifted, the same cells would give 2.02 J/m², or less if those elements reacted in turn"]}, "run_times": ["structure search with the learned potential PET-MAD, 4 runs (109 to 248 atoms): 682 to 1,102 s each on 16 vCPUs (AMD EPYC).", "r²SCAN relaxation in our DFT code, 2 runs (109 to 171 atoms): 92 to 218 s each on 16 vCPUs (AMD EPYC).", "r²SCAN single point in our DFT code (171 atoms): 614 s on 16 vCPUs (AMD EPYC).", "r²SCAN single point in our DFT code (109 atoms): 136 s on 16 vCPUs (AMD EPYC)."]}